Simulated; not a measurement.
{"formula": "TiRhGa", "space_group": "P6_3/mmc", "property": "plasma frequency and Fermi velocity", "method": {"name": "r²SCAN", "program": "The DFT code and BoltzTraP2 26.3.1", "known_error": "In our tests on 28 metals, its plasma frequencies missed the measured ones by 13% in the median and were mostly too high, most of all in the magnets Fe and FeSn, at 1.7 and 2.6 times the measured."}, "notes": ["BoltzTraP2 interpolated the bands from 4063 irreducible k-points. The sums over the Fermi surface are at 300 K, without spin–orbit coupling, averaged over magnetic domains. The plasma frequency is Drude's, unscreened. All electrons are taken to have one mean free path λ, which isn't calculated. Correlations that make electrons heavier are left out.", "These are the figures of the magnetic order that is given, and can change much with that order."], "caution": "The crystal's structure or ground state is in some doubt; see the notes after the results.", "values": {"plasma_frequency_eV": 3.77, "rms_fermi_velocity_1e5_m_per_s": 4.95, "resistivity_times_mean_free_path_1e-16_ohm_m2": 18.2, "lowest_plasma_frequency_eV": 3.05, "highest_plasma_frequency_eV": 4.08, "resistivity_times_mean_free_path_along_best_axis_1e-16_ohm_m2": 15.3, "resistivity_times_mean_free_path_along_worst_axis_1e-16_ohm_m2": 28.8}, "structure": {"cell": {"a": 4.371, "c": 5.271}, "sites": [["Ti", "2a", 0, 0, 0], ["Rh", "2c", "1/3", "2/3", 0.25], ["Ga", "2d", "1/3", "2/3", 0.75]], "relaxed_in": "r²SCAN", "starting_structure": "a calculated one from the Open Quantum Materials Database"}, "ground_state": {"method": "r²SCAN", "program": "dft", "energy_above_hull_meV_per_atom": 19, "magnetic_order": "antiferromagnetic"}, "notes_on_the_results": {"notes": ["The plasma frequency is 4.08 eV in the ab plane and 3.05 along c, with a root mean square of 3.77. On their own k-mesh, these sums have 0.32 states per eV and atom at the Fermi level.", "The resistivity times λ is 15.3 × 10⁻¹⁶ Ω m² in the ab plane and 28.8 along c, with a harmonic mean of 18.2.", "The remaining notes are on the crystal's structure and ground state.", "Another structure of this formula, one built by analogy with a form of HfRhGa, in space group P-62m, lies 16 meV per atom below the crystal.", "Only some starts reach its moments, and DFT often gives such a metal moments that the real one lacks, so this one's may not be real.", "In its magnetic order, a distortion shifts atoms by up to 0.02 Å, which is averaged out in the structure that is given."]}, "run_times": {"this_property": ["r²SCAN single point with band energies, 17 runs (12 atoms, 864 k-points, spin-polarised): from 64 s (bands at 78 k-points) to 2.6 min (bands at 580 k-points) on 16 vCPUs (AMD EPYC), summing to 29 min.", "BoltzTraP2, band interpolation and Boltzmann transport, 4 runs (12 atoms, 18 bands): from 5 s (78 irreducible k-points) to 15 s (1,408 irreducible k-points) on 4 vCPUs (Intel Xeon), summing to 33 s.", "BoltzTraP2, band interpolation and Boltzmann transport (12 atoms, 18 bands, 4,063 irreducible k-points): 1.8 min on 32 vCPUs (AMD EPYC).", "Together these used 8.8 vCPU-hours."]}}